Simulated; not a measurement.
{"formula": "TaNbAu2", "space_group": "Cmm2", "property": "electric field gradients and quadrupole couplings", "method": {"name": "r²SCAN", "program": "dft", "known_error": "These runs use's own PAW data, which differ from the ground state's."}, "notes": ["The gradients are for atoms at rest. Vzz is the tensor's principal value of largest size. A coupling is the size of eQVzz/h, for the isotope's tabulated quadrupole moment Q (Stone, IAEA, INDC(NDS)-0833, 2021). A site's number counts its element's sites in the structure's order.", "Spin–orbit coupling is left out, which can move the gradients at and beside Ta and Au. In our tests it moved some heavy elements' by next to nothing, and Bi's in Bi₂Se₃ by over half."], "caution": "Some of these results are doubtful; see the notes after them.", "structure": {"cell": {"a": 3.754, "b": 4.295, "c": 8.754}, "sites": [["Ta", "2a", 0, 0, 0], ["Nb", "2b", 0, 0.5, 0.2558], ["Au", "2a", 0, 0, 0.5001], ["Au", "2b", 0, 0.5, 0.7596]], "relaxed_in": "r²SCAN", "starting_structure": "a calculated one from the Alexandria database"}, "values": {"sites": {"Ta": {"Vzz_1e21_V_per_m2": -5.43, "asymmetry": 0.39, "isotope": "181Ta", "quadrupole_coupling_size_MHz": 417, "highest_NQR_line_MHz": 87.8}, "Nb": {"Vzz_1e21_V_per_m2": 2.73, "asymmetry": 0.09, "isotope": "93Nb", "quadrupole_coupling_size_MHz": 21.1, "highest_NQR_line_MHz": 3.52}, "Au1": {"Vzz_1e21_V_per_m2": 4.1, "asymmetry": 0.71, "Vzz_axis": "along a", "isotope": "197Au", "quadrupole_coupling_size_MHz": 54.2, "highest_NQR_line_MHz": 29.3}, "Au2": {"Vzz_1e21_V_per_m2": 5.75, "asymmetry": 0.87, "Vzz_axis": "along a", "isotope": "197Au", "quadrupole_coupling_size_MHz": 76.0, "highest_NQR_line_MHz": 42.5}}}, "ground_state": {"method": "r²SCAN", "program": "dft", "energy_above_hull_meV_per_atom": 50, "magnetic_order": "none"}, "notes_on_the_results": {"notes": ["By Löwdin's projections in the DFT code, Au1's d orbitals hold 9.65 electrons, and dxy + dx²−y² − (dxz + dyz)/2 − dz² is −0.01, with z along the axis of Vzz; Au2's d orbitals hold 9.63 electrons, and dxy + dx²−y² − (dxz + dyz)/2 − dz² is −0.01, with z along the axis of Vzz. These counts move charge from anions to cations, so they compare only between sites with like neighbours, and to about 0.03 electron. A positive imbalance makes Vzz more positive, but uneven p orbitals, which aren't counted, often outweigh it.", "The gradient at Au1 and Au2 is less sure than the known error says. Those of linear gold(I) were 11 to 38% too small, and those of square-planar gold(III) up to 1.9 mm/s off, most of all where the measured one is near zero.", "At Ta and Nb, a coarser mesh of k-points may change the gradient by up to a quarter, or by 0.04 × 10²¹ V/m² where it is small.", "Where the asymmetry is near 1, Vzz's sign and axis say little."]}, "run_times": {"this_property": ["r²SCAN single point with electric field gradients (4 atoms, 14,400 k-points): 2.1 min on 16 vCPUs (Intel Xeon).", "r²SCAN single point with electric field gradients on a coarser k-mesh as a check (4 atoms, 5,808 k-points): 1.9 min on 4 vCPUs (Intel Xeon).", "r²SCAN single point (4 atoms, 3,240 k-points): 62 s on 4 vCPUs (AMD EPYC).", "Together these used 45 vCPU-minutes."]}}